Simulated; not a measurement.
{"formula": "BaGa2", "space_group": "Imma", "property": "plasma frequency and Fermi velocity", "method": {"name": "r²SCAN", "program": "The DFT code and BoltzTraP2 26.3.1", "known_error": "In our tests on 28 metals, its plasma frequencies missed the measured ones by 13% in the median and were mostly too high, most of all in the magnets Fe and FeSn, at 1.7 and 2.6 times the measured."}, "notes": ["BoltzTraP2 interpolated the bands from 12189 irreducible k-points. The sums over the Fermi surface are at 300 K, without spin–orbit coupling. The plasma frequency is Drude's, unscreened. All electrons are taken to have one mean free path λ, which isn't calculated. Correlations that make electrons heavier are left out."], "caution": "The crystal's structure or ground state is in some doubt; see the notes after the results.", "values": {"plasma_frequency_eV": 2.25, "rms_fermi_velocity_1e5_m_per_s": 5.54, "resistivity_times_mean_free_path_1e-16_ohm_m2": 56.6, "lowest_plasma_frequency_eV": 1.86, "highest_plasma_frequency_eV": 2.62, "resistivity_times_mean_free_path_along_best_axis_1e-16_ohm_m2": 43.0, "resistivity_times_mean_free_path_along_worst_axis_1e-16_ohm_m2": 77.9}, "structure": {"cell": {"a": 4.907, "b": 8.164, "c": 7.739}, "sites": [["Ba", "4e", 0, 0.25, 0.0587], ["Ga", "8h", 0, 0.0775, 0.6581]], "relaxed_in": "r²SCAN", "starting_structure": "a calculated one from the Alexandria database"}, "ground_state": {"method": "r²SCAN", "program": "dft", "energy_above_hull_meV_per_atom": 36, "magnetic_order": "none"}, "notes_on_the_results": {"notes": ["The plasma frequency is 2.62 eV along a, 2.20 along c and 1.86 along b, with a root mean square of 2.25. On their own k-mesh, these sums have 0.16 states per eV and atom at the Fermi level.", "The resistivity times λ is 43.0 × 10⁻¹⁶ Ω m² along a, 59.2 along c and 77.9 along b, with a harmonic mean of 56.6.", "The remaining notes are on the crystal's structure and ground state.", "The crystal lies 36 meV per atom above another structure of this formula, one from the Materials Project in space group P6/mmm."]}, "run_times": {"this_property": ["r²SCAN single point with band energies (6 atoms, 288 k-points, bands at 89 k-points): 14 s on 4 vCPUs (Intel Xeon).", "r²SCAN single point with band energies, 14 runs (6 atoms, 288 k-points): from 7 s (bands at 206 k-points) to 38 s (bands at 3,047 k-points) on 16 vCPUs, summing to 4.5 min.", "BoltzTraP2, band interpolation and Boltzmann transport, 4 runs (6 atoms, 4 bands): from 3 s (89 irreducible k-points) to 13 s (1,462 irreducible k-points) on 4 vCPUs (AMD EPYC), summing to 27 s.", "BoltzTraP2, band interpolation and Boltzmann transport, 2 runs (6 atoms, 4 bands): 63 s (4,533 irreducible k-points) and 8.8 min (12,189 irreducible k-points) on 32 vCPUs.", "Together these used 6.5 vCPU-hours."]}}